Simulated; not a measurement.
{"formula": "Mg2GaAl2", "space_group": "Cmmm", "property": "orbital make-up of the electronic states", "method": {"name": "r²SCAN, with Löwdin's projections of the states", "program": "our DFT code", "known_error": "In our tests on 61 crystals, our DFT code and VASP agreed within 0.05 eV on a centre and 1 point on a share nine times in ten, but another choice of orbitals often changes a share by 10 to 60% of itself, and typically moves a centre by 0.1 eV, or by 0.3 for an early metal's d and 0.7 for a metal's p."}, "notes": ["Our DFT code projects the states on free atoms' orbitals, made orthogonal by Löwdin's method, and our own script averages over energy, so counts and shares are approximate.", "A shell's centre is the mean energy of the middle 80% of its filled states, over all its element's atoms, and its marks are the means around their 10% and 90% points. Its count includes its share of the bonds, so a formally empty shell has one too.", "Energies are from the Fermi level, and states are counted down to −17 eV. A shell may have gaps between its marks, so its centre is a mean and needn't be a level. Weight in a distant band can pull a mark far out, and the centre too.", "Densities of states are of both spins, and are converged to about 5%, except beside narrow peaks and in dips. Those at the Fermi level are averaged over about 0.1 eV, so beside a steep edge they take in its tail.", "The rest of the states lies in shells that aren't named, such as most elements' outer s, or in no orbital, as between the atoms. Most metals' empty p shells aren't projected on, so their neighbours' counts and shares take in part of that weight."], "values": {"filled_shells": {"Ga 4s": {"electrons_per_atom": 1.4, "centre_eV": -5.86, "lower_mark_eV": -9.1, "upper_mark_eV": -1.4}, "Ga 4p": {"electrons_per_atom": 2.7, "centre_eV": -3.16, "lower_mark_eV": -7.1, "upper_mark_eV": -0.6}, "Al 3p": {"electrons_per_atom": 2.6, "centre_eV": -3.6, "lower_mark_eV": -7.6, "upper_mark_eV": -0.7}}, "states_at_the_fermi_level_per_eV_per_atom": 0.35, "mean_states_per_eV_per_atom_in_ranges_from_the_fermi_level": {"−1.5 to 0 eV": 0.36, "−0.3 to 0 eV": 0.36, "0 to 0.3 eV": 0.36, "0 to 1.5 eV": 0.37}, "shares_at_the_fermi_level_percent": {"Al 3p": 42, "Ga 4p": 23, "Ga 4s": 4, "the rest": 31}, "states_at_the_fermi_level_per_eV_per_atom_of_its_element": {"Ga 4s": 0.074, "Ga 4p": 0.4, "Al 3p": 0.37}}, "structure": {"cell": {"a": 4.475, "b": 13.877, "c": 2.972}, "sites": [["Mg", "4i", 0, 0.1095, 0], ["Ga", "2c", 0.5, 0, 0.5], ["Al", "4j", 0, 0.3017, 0.5]], "relaxed_in": "r²SCAN", "starting_structure": "a calculated one from the Alexandria database"}, "ground_state": {"method": "r²SCAN", "program": "our DFT code", "energy_above_hull_meV_per_atom": 79, "magnetic_order": "none"}, "notes_on_the_results": {"notes": ["Within 1.5 eV of the Fermi level the density of states, per eV and atom and averaged over about 0.1 eV, is highest (0.42) at +1.20 eV. Within 1.5 eV of the Fermi level it is lowest (0.33) at +0.70 eV.", "The remaining notes are on the crystal's structure and ground state.", "The crystal's relaxation began in space group P2/m with 5 atoms in the primitive cell, and ended within 0.03 Å of the higher symmetry of space group Cmmm."]}, "run_times": {"this_property": ["Our DFT code, r²SCAN single point with density of states (5 atoms, 480 k-points, 3,520-point k-mesh for the density of states): 9 s on 16 vCPUs (AMD EPYC)."]}}